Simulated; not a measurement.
{"what": "Modifying a surface, as before an etch: added Cl, on bare Ta(110)", "coverage": "12 Cl atoms in the cell, which is 13.0 per nm², or 1 for each (1×1) cell of the unreconstructed face", "series": "The coverage changes, through 1, 3, 4, 6, 9, 12 and 18 in the cell.", "method": "Plane-wave PAW DFT in our DFT code, with a smooth cutoff centred on 570 eV, a shifted 3×4 mesh, a dipole correction, and Gaussian smearing of 0.2 eV, extrapolated to zero. Slabs and gases were relaxed in r²SCAN+rVV10. RPBE and rev-vdW-DF2 are single points on the r²SCAN+rVV10 structures and lattice, and of those only rev-vdW-DF2 has dispersion. The cell keeps the untreated lattice, so a modified layer can be strained. Energies have no zero-point, thermal or spin–orbit terms, and none is a barrier. Each slab's energy had a search for lower electronic states, spin-polarised ones included. Each gas is the lowest of a few shapes, in each functional's own lowest spin, which needn't be the measured ground state.", "starting_surface": "Ta₆₀, over 92.0 Å². The slab was cut from the bulk crystal, with 5 atomic layers. The lowest 2 are held at the bulk's places.", "search": "Basin hopping with short anneals, on the learned potentials PET-MAD-XS and PET-MAD-S (1.6), which have no spin, tried 27,444 structures, with the added atoms on the surface, in its bonds and beneath it. The lowest structures at a lower coverage (repeated at other sites) and at a neighbouring coverage (after a further search) were also tried here, first on a learned potential. The surface's own atoms could move, but none was added or lost. A structure didn't count if a molecule had come off, if two like added atoms had bonded, if one lay among the held atoms, or if it stood over 6 Å above the starting top. DFT calculated 16 of them and relaxed 3, with PET-MAD-S choosing the optimiser's steps. DFT ranked them without spin, apart from the few that had a search for lower states, and then tried 13 of the others again with spin. The lowest in this cell needn't be the real surface's form, nor one that it can reach.", "known_errors": "This kind's check against measurements passed for structures, and missed for energies and levels. In r²SCAN+rVV10, 25 bond lengths of adatoms on metals, Si and Ge were off by a mean 1.3% (0.03 Å), and the commonest site was right in all 30 layers, though for I on Ni(100) the lowest structure was a rebuilt one, and not the measured overlayer. It overbound H, O, Cl and I on metals by a mean 12% of the bond to the free atom (0.41 eV in 14 cases, against a mark of 8%), and by 28% in the four with a halogen. On those 14, rev-vdW-DF2 erred by 12% and RPBE by 5%. They take the lowest calculated coverage, which can be below the measured one. In r²SCAN+rVV10, eight changes of a work function, ionisation energy or electron affinity were off by a mean 38% (0.51 eV, against a mark of 25%), and 11 of 12 measured signs were right. The largest error was 87% (2.6 eV), for O on diamond, where the search found a rebuilt layer that the real surface needn't have. Against nine measured enthalpies of reactions among main-group gases, the bare electronic energies were off by a mean 2% (0.16 eV) in r²SCAN+rVV10, 8% in RPBE, 5% in rev-vdW-DF2 and 2% in HSE06. Against four of tungsten's fluorides, which also lack spin–orbit coupling, r²SCAN+rVV10 overbound by a mean 7% (0.9 eV). Removal energies haven't been checked against measurements, and aren't etch rates. They can jump by several eV between coverages, with how well the hole heals. Of about 1,600 whose remaining atoms another calculation also reached, a fifth were over 10% lower with the rest in its lowest known form. RPBE's removal energies can be far below the others'. In one test each on Si, TiN and HfO₂, relaxing the slabs in RPBE at its own volume raised them by 1, 5 and 19% (up to 0.65 eV), which closed under a fifth of that difference. A second search, twice as hard and from another seed, ended over 0.05 eV a cell above or below the first in 3 of 78 plain overlayers, and in 33 of 76 rebuilt layers. Those 33 differed by a median 3% of the mean reaction energy (0.04 eV), and four by over 10%. On the same structures and one k-point, VASP differed from our DFT code by a mean 0.7% in both 173 reaction energies (0.01 eV) and 100 removal energies (0.03 eV).", "lowest_structure_in_r²SCAN+rVV10": "The added atoms lie on the surface, and break none of its back bonds.", "reaction_energies_eV (negative is downhill)": [{"reaction": "1/2 Cl₂(g) → Cl(surface)", "mean_from_the_starting_surface": {"r²SCAN+rVV10": -2.93, "RPBE": -1.99, "rev-vdW-DF2": -2.61}, "methods_on_its_sign": "they agree", "mean_from_9_to_12_in_the_cell": {"r²SCAN+rVV10": -1.52, "RPBE": -0.4, "rev-vdW-DF2": -1.28}}, {"reaction": "Cl(g) → Cl(surface)", "mean_from_the_starting_surface": {"r²SCAN+rVV10": -4.24, "RPBE": -3.28, "rev-vdW-DF2": -4.02}, "methods_on_its_sign": "they agree"}, {"reaction": "HCl(g) → Cl(surface) + 1/2 H₂(g)", "mean_from_the_starting_surface": {"r²SCAN+rVV10": -1.97, "RPBE": -1.08, "rev-vdW-DF2": -1.75}, "methods_on_its_sign": "they agree"}], "taking_off_an_atom": {"about": "The energy to take one atom of the surface into the gas, alone or with ligands from within 5 Å. PET-MAD-S ranked up to 12 unlike atoms that have enough within that reach, mostly with only their own and the nearest others, and DFT relaxed what the easiest of those left behind. That had no further search, so each value is an upper bound on its reaction's energy in this cell. A lone atom was taken from a modified site. Bonds and moves are net changes, since a like atom can drop into the hole. Only these products were tried.", "from_this_surface": [{"leaves_as": "Ta(g)", "its_unpaired_electrons_in_r²SCAN+rVV10": 3, "energy_eV": {"r²SCAN+rVV10": 10.41, "RPBE": 8.98, "rev-vdW-DF2": 10.11}, "methods_on_the_sign": "they agree", "bonds_cut": {"Ta–Ta": 6, "Ta–Cl": 3}, "atoms_tried": 1, "largest_move_of_the_rest_Å": 0.29}, {"leaves_as": "TaCl₃(g)", "its_unpaired_electrons_in_r²SCAN+rVV10": 2, "energy_eV": {"r²SCAN+rVV10": 2.74, "RPBE": -0.89, "rev-vdW-DF2": 2.38}, "methods_on_the_sign": "they disagree, though the two with dispersion agree", "bonds_cut": {"Ta–Cl": 10, "Ta–Ta": 6}, "net_bonds_gained_by_the_rest": {"Ta–Cl": 2}, "its_ligands": "It had 3 of its 3 ligands, but by the net change it left 2 of those behind, and took 2 from other atoms.", "atoms_tried": 1, "largest_move_of_the_rest_Å": 0.8, "with_the_rest_in_its_lowest_known_form": {"about": "Another calculation reached a lower structure of the remaining atoms, by taking Ta off the surface with added Cl (9 in the cell). Getting there from this one may take several hops, which weren't calculated.", "energy_eV": {"r²SCAN+rVV10": 2.31, "RPBE": -1.27, "rev-vdW-DF2": 2.05}}}, {"leaves_as": "TaCl₅(g)", "its_unpaired_electrons_in_r²SCAN+rVV10": 0, "energy_eV": {"r²SCAN+rVV10": 2.83, "RPBE": -2.2, "rev-vdW-DF2": 2.0}, "methods_on_the_sign": "they disagree, though the two with dispersion agree", "bonds_cut": {"Ta–Cl": 14, "Ta–Ta": 6}, "net_bonds_gained_by_the_rest": {"Ta–Cl": 2}, "its_ligands": "It had 3 of its 5 ligands, but by the net change it left 1 of those behind, and took 3 from other atoms.", "atoms_tried": 1, "largest_move_of_the_rest_Å": 1.47}], "from_the_starting_surface": [{"leaves_as": "Ta(g)", "its_unpaired_electrons_in_r²SCAN+rVV10": 3, "energy_eV": {"r²SCAN+rVV10": 9.87, "RPBE": 8.85, "rev-vdW-DF2": 9.7}, "methods_on_the_sign": "they agree", "bonds_cut": {"Ta–Ta": 6}, "atoms_tried": 2, "largest_move_of_the_rest_Å": 0.15}]}, "the_modified_layer": {"about": "All in r²SCAN+rVV10, as means over each group. For the surface's own atoms, two numbers are the values before and after the modification. Bonds are judged by distance. A back bond joins two of the starting surface's atoms, other than H and terminal groups, and counts as broken once it's 25% longer or another atom has gone into it. ICOHP (more negative for a stronger covalent bond, and not a bond energy) and the bond order ICOBI come from our DFT code's own, still provisional projection, and compare only between bonds of the same elements. Bader's charges are left out where their basins are in doubt. Löwdin's depend on the projection, and show only trends.", "added_atoms": [{"atoms": "12 Cl, bonded to 3 Ta", "height_over_those_Å": 1.81, "Bader_charge_e": -0.64, "Löwdin_charge_e": -0.13, "Cl–Ta": {"length_Å": 2.513, "range_Å": [2.47, 2.54], "ICOHP_eV": -2.6, "ICOBI": 0.35}}], "lowest_and_highest_added_atom_over_the_starting_top_Å": [1.91, 1.91], "mean_distance_to_the_nearest_like_added_atom_Å": {"Cl": 2.85}, "the_surface's_atoms": [{"atoms": "12 Ta, bonded to 3 Cl of the added atoms", "rise_Å": 0.1, "Bader_charge_e": [-0.12, 0.52], "change_of_Löwdin_charge_e": 0.22, "back_bonds_an_atom": {"before": 6.0, "kept": 6.0}, "kept_back_bonds": {"to": "Ta", "length_Å": [2.825, 2.858], "ICOHP_eV": [-2.38, -2.07], "ICOBI": [0.576, 0.484]}}], "broken_back_bonds_in_the_cell": 0}, "levels_eV": {"work_function_before_and_after": {"r²SCAN+rVV10": [4.94, 3.94], "RPBE": [4.63, 3.67], "rev-vdW-DF2": [4.93, 4.04]}, "its_change": {"r²SCAN+rVV10": -1.0, "RPBE": -0.96, "rev-vdW-DF2": -0.9}}, "other_structures": {"others_that_r²SCAN+rVV10_relaxed_to_within_0.01_to_0.2_eV_a_cell": 0, "some_with_other_sites_or_bonds (which needn't be the next lowest)": [{"r²SCAN+rVV10_energy_above_this_one_eV_a_cell": 0.97, "added_atoms": "7 Cl bonded to 3 Ta; 3 Cl bonded to 1 Ta; 1 Cl bonded to 3 Ta, with at least one of those over 0.6 Å above it; 1 Cl bonded to 4 Ta, with at least one of those over 0.6 Å above it. Broken bonds of the surface's own: 5."}]}, "structure": {"about": "Relaxed in r²SCAN+rVV10, in Cartesian Å, and without its 36 deepest atoms.", "cell": [[10.924, 0.0, 0.0], [-3.972, 8.427, 0.0], [0.0, 0.0, 29.0]], "added": ["Cl -1.76 7.60 13.12", "Cl 5.19 0.58 13.12", "Cl 8.66 4.79 13.12", "Cl 10.65 0.58 13.12", "Cl 0.22 3.39 13.12", "Cl 6.18 6.20 13.12", "Cl 8.17 1.98 13.12", "Cl 3.70 7.60 13.12", "Cl 0.72 6.20 13.12", "Cl 5.68 3.39 13.12", "Cl 3.20 4.79 13.12", "Cl 2.71 1.98 13.12"], "others": ["Ta 9.94 2.09 11.30", "Ta 7.95 6.30 11.30", "Ta 2.49 6.30 11.30", "Ta 0.01 7.71 11.30", "Ta 6.96 0.69 11.30", "Ta -0.49 4.90 11.30", "Ta 5.47 7.71 11.30", "Ta 7.45 3.49 11.30", "Ta 1.50 0.69 11.30", "Ta 1.99 3.49 11.30", "Ta 4.47 2.09 11.30", "Ta 4.97 4.90 11.30", "Ta 5.45 0.02 8.95", "Ta 3.96 7.04 8.95", "Ta 8.43 1.42 8.95", "Ta 5.95 2.83 8.95", "Ta 6.44 5.64 8.95", "Ta 10.91 0.02 8.95", "Ta 8.93 4.23 8.95", "Ta 0.49 2.83 8.95", "Ta 0.98 5.64 8.95", "Ta -1.50 7.04 8.95", "Ta 2.97 1.42 8.95", "Ta 3.47 4.23 8.95"]}, "run_times": ["r²SCAN+rVV10 relaxation of the starting surface in our DFT code, with other functionals' single points (60 atoms): 2,063 s on 32 vCPUs (Intel Xeon).", "r²SCAN+rVV10 relaxations of a gas in our DFT code, with other functionals' single points, 7 runs (1 to 6 atoms): 29 to 1,002 s each on 8 vCPUs (AMD EPYC, AMD EPYC 9755).", "relaxations with the treatment undone, on the learned potential PET-MAD-S (1.6): 13 s on 32 vCPUs (AMD EPYC 9755).", "r²SCAN+rVV10 relaxations of the surfaces that products leave behind, in our DFT code, with other functionals' single points, 2 runs (59 to 66 atoms): 3,716 to 7,233 s each on 32 vCPUs (Intel Xeon).", "basin hopping on the learned potentials PET-MAD-XS and PET-MAD-S (1.6), 3 runs (72 atoms): 1,210 to 1,811 s each on 16 vCPUs (AMD EPYC, Intel Xeon).", "r²SCAN+rVV10 relaxations of a coverage's candidates in our DFT code, with other functionals' single points, 2 runs (72 atoms): 7,424 to 8,177 s each on 32 vCPUs (AMD EPYC, Intel Xeon).", "relaxations with a learned potential, and not DFT, 2 runs (72 atoms): 1 to 2 s each on one shared H100."]}